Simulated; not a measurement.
{"formula": "C14H11NO", "space_group": "P2_1", "property": "electric field gradients and quadrupole couplings", "method": {"name": "r²SCAN+rVV10", "program": "dft", "known_error": "In our tests on 74 crystals, 83 quadrupole couplings of various elements lay typically 10% from the measured ones, and within 25% four times in five, though small ones can be far off."}, "notes": ["The gradients are for atoms at rest. Vzz is the tensor's principal value of largest size. A coupling is the size of eQVzz/h, for the isotope's tabulated quadrupole moment Q (Stone, IAEA, INDC(NDS)-0833, 2021). A site's number counts its element's sites in the structure's order.", "Our tests had no ²H, and no ¹⁴N in a molecule. Where water or a CH₃, NH₃ or NH₄ group turns, a measured coupling is an average, and can be far smaller.", "The remaining notes are on the crystal's structure and ground state.", "In a crystal of molecules, the gap in r²SCAN+rVV10 was typically 35 to 45% narrower than by G₀W₀ in our tests."], "values": {"sites": {"C1": {"Vzz_1e21_V_per_m2": 1.89, "asymmetry": 0.31}, "C2": {"Vzz_1e21_V_per_m2": -1.42, "asymmetry": 0.7}, "C3": {"Vzz_1e21_V_per_m2": 3.73, "asymmetry": 0.54}, "C4": {"Vzz_1e21_V_per_m2": 2.78, "asymmetry": 0.14}, "C5": {"Vzz_1e21_V_per_m2": 3.07, "asymmetry": 0.11}, "C6": {"Vzz_1e21_V_per_m2": 3.35, "asymmetry": 0.12}, "C7": {"Vzz_1e21_V_per_m2": -3.67, "asymmetry": 0.43}, "C8": {"Vzz_1e21_V_per_m2": 3.12, "asymmetry": 0.13}, "C9": {"Vzz_1e21_V_per_m2": 3.35, "asymmetry": 0.13}, "C10": {"Vzz_1e21_V_per_m2": 2.7, "asymmetry": 0.42}, "C11": {"Vzz_1e21_V_per_m2": 2.89, "asymmetry": 0.17}, "C12": {"Vzz_1e21_V_per_m2": 2.18, "asymmetry": 0.32}, "C13": {"Vzz_1e21_V_per_m2": 2.78, "asymmetry": 0.2}, "C14": {"Vzz_1e21_V_per_m2": 3.14, "asymmetry": 0.07}, "H1": {"Vzz_1e21_V_per_m2": 2.89, "asymmetry": 0.05, "isotope": "2H", "quadrupole_coupling_size_MHz": 0.199, "highest_NQR_line_MHz": 0.152}, "H2": {"Vzz_1e21_V_per_m2": 2.86, "asymmetry": 0.07, "isotope": "2H", "quadrupole_coupling_size_MHz": 0.197, "highest_NQR_line_MHz": 0.152}, "H3": {"Vzz_1e21_V_per_m2": 2.86, "asymmetry": 0.08, "isotope": "2H", "quadrupole_coupling_size_MHz": 0.198, "highest_NQR_line_MHz": 0.153}, "H4": {"Vzz_1e21_V_per_m2": 2.53, "asymmetry": 0.18, "isotope": "2H", "quadrupole_coupling_size_MHz": 0.175, "highest_NQR_line_MHz": 0.139}, "H5": {"Vzz_1e21_V_per_m2": 2.88, "asymmetry": 0.06, "isotope": "2H", "quadrupole_coupling_size_MHz": 0.199, "highest_NQR_line_MHz": 0.152}, "H6": {"Vzz_1e21_V_per_m2": 2.89, "asymmetry": 0.06, "isotope": "2H", "quadrupole_coupling_size_MHz": 0.2, "highest_NQR_line_MHz": 0.153}, "H7": {"Vzz_1e21_V_per_m2": 2.9, "asymmetry": 0.04, "isotope": "2H", "quadrupole_coupling_size_MHz": 0.201, "highest_NQR_line_MHz": 0.153}, "H8": {"Vzz_1e21_V_per_m2": 2.77, "asymmetry": 0.1, "isotope": "2H", "quadrupole_coupling_size_MHz": 0.191, "highest_NQR_line_MHz": 0.148}, "H9": {"Vzz_1e21_V_per_m2": 2.86, "asymmetry": 0.06, "isotope": "2H", "quadrupole_coupling_size_MHz": 0.197, "highest_NQR_line_MHz": 0.151}, "H10": {"Vzz_1e21_V_per_m2": 2.85, "asymmetry": 0.07, "isotope": "2H", "quadrupole_coupling_size_MHz": 0.197, "highest_NQR_line_MHz": 0.151}, "H11": {"Vzz_1e21_V_per_m2": 2.92, "asymmetry": 0.06, "isotope": "2H", "quadrupole_coupling_size_MHz": 0.201, "highest_NQR_line_MHz": 0.154}, "O": {"Vzz_1e21_V_per_m2": 13.9, "asymmetry": 0.42, "isotope": "17O", "quadrupole_coupling_size_MHz": 8.63, "highest_NQR_line_MHz": 2.51}, "N": {"Vzz_1e21_V_per_m2": -4.14, "asymmetry": 0.67, "Vzz_axis": "at 12° to its shortest bond (to C)", "isotope": "14N", "quadrupole_coupling_size_MHz": 2.04, "highest_NQR_line_MHz": 1.87}}}, "structure": {"cell": {"a": 5.377, "b": 8.282, "c": 11.838, "beta": 91.01}, "sites": [["C", "2a", 0.0325, 0, 0.1655], ["C", "2a", 0.0196, 0.2108, 0.8488], ["C", "2a", 0.0636, 0.5511, 0.1748], ["C", "2a", 0.0739, 0.4797, 0.4206], ["C", "2a", 0.0918, 0.459, 0.5367], ["C", "2a", 0.1177, 0.8455, 0.1872], ["C", "2a", 0.1961, 0.5218, 0.8918], ["C", "2a", 0.242, 0.4405, 0.2266], ["C", "2a", 0.2457, 0.2337, 0.9079], ["C", "2a", 0.2555, 0.4159, 0.3502], ["C", "2a", 0.2902, 0.3728, 0.584], ["C", "2a", 0.3327, 0.3868, 0.929], ["C", "2a", 0.453, 0.3288, 0.3982], ["C", "2a", 0.4698, 0.3068, 0.5145], ["H", "2a", 0.0491, 0.011, 0.4099], ["H", "2a", 0.0811, 0.0474, 0.6153], ["H", "2a", 0.139, 0.1043, 0.1933], ["H", "2a", 0.181, 0.7549, 0.8836], ["H", "2a", 0.2918, 0.8273, 0.233], ["H", "2a", 0.3031, 0.3566, 0.6749], ["H", "2a", 0.3525, 0.1304, 0.937], ["H", "2a", 0.4056, 0.4047, 0.1798], ["H", "2a", 0.3764, 0.738, 0.4498], ["H", "2a", 0.4051, 0.7787, 0.6558], ["H", "2a", 0.5084, 0.4048, 0.9733], ["O", "2a", 0.293, 0.667, 0.9131], ["N", "2a", 0.0075, 0.906, 0.8345]], "relaxed_in": "r²SCAN+rVV10", "starting_structure": "a measured one from the Crystallography Open Database"}, "ground_state": {"method": "r²SCAN+rVV10", "program": "dft", "energy_above_hull_meV_per_atom": 241, "magnetic_order": "none"}, "notes_on_the_results": {"notes": ["By Löwdin's projections, N's p orbital along the axis of Vzz holds 1.36 electrons, and the two across it 1.22 each on average. These counts move charge from anions to cations, so they compare only between sites with like neighbours, and to about 0.03 electron. In our tests an imbalance of under 0.2 electron followed the gradient poorly."]}, "run_times": {"this_property": ["r²SCAN+rVV10 single point with electric field gradients (54 atoms, 72 k-points): 18 s on 16 vCPUs (AMD EPYC).", "r²SCAN+rVV10 single point (54 atoms, 72 k-points): 28 s on 16 vCPUs (AMD EPYC).", "Together these used 12 vCPU-minutes."]}}